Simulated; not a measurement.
{"formula": "BiFePtO6", "space_group": "P-31c", "property": "lattice thermal conductivity", "of": {"temperature_K": 600}, "method": {"name": "the phonons' Boltzmann equation with three-phonon, four-phonon and isotope scattering but none by electrons or spins, and wave-like tunnelling between branches, on forces from r²SCAN+U", "program": "The DFT code, phono3py 4.13 and FourPhonon 1.3, with our own scripts for the force constants", "known_error": "In our test of r²SCAN near 300 K on 44 crystals that are bonded in three dimensions, it lay typically 13% above single crystals' measured values and 50% above polycrystals', and one in ten was off by a factor of 2. None of those was a metal or a magnet, or held hydrogen."}, "notes": ["The crystal is taken as perfectly ordered, and any mixing of its elements on one kind of site, as in a solid solution, would usually lower the conductivity, and greatly if their masses differ widely.", "The conductivity is a mean over directions, for the perfect lattice as it is at 0 K, whether or not that survives to this temperature.", "The force constants were fitted to the forces in 40 randomly displaced supercells, without the long-range forces of Born charges, which need a gap.", "The strongest bonds set the cubic forces' share, which says little of a loosely held atom.", "The carriers' medians are weighted by the heat that each mode carries, and that of the free path needn't be the product of the other two. These medians follow whichever modes still carry the heat, so more scattering can raise them.", "Branches are counted from the lowest at each wavevector.", "The phonons' mesh has 405 wavevectors, and a listed mode's share of the heat is that of all its equivalent wavevectors together. The modes nearest Γ also stand for the longer waves that the mesh misses, so their shares, and those of the lowest frequencies, depend on the mesh.", "Tunnelling between branches is in the conductivity, and is left out of the shares of the heat and of the medians.", "The heat capacity and the diffusivity too are the vibrations' alone.", "The supercells' electrons are smeared by 0.2 eV, which weakens any anomaly that comes from the Fermi surface.", "Wavevectors q are in the reciprocal axes of the conventional cell.", "The vibrations are calculated without spin–orbit coupling, which can shift them with such heavy atoms.", "The remaining notes are on the crystal's structure and ground state.", "r²SCAN+U can choose the wrong magnetic order, or give one to a crystal that really has none."], "caution": "Some of these results are doubtful; see the notes after them.", "structure": {"cell": {"a": 5.145, "c": 9.208}, "sites": [["Bi", "2b", 0, 0, 0], ["Fe", "2c", "1/3", "2/3", 0.25], ["Pt", "2d", "2/3", "1/3", 0.25], ["O", "12i", -0.001, 0.3517, 0.6323]], "relaxed_in": "r²SCAN+U (U = 2.5 eV on Fe)", "starting_structure": "a calculated one from the Alexandria database"}, "values": {"conductivity_W_per_m_K": 5.7, "conductivity_by_axis_W_per_m_K": {"a": 5.9, "b": 5.9, "c": 5.4}, "isotopically_pure_conductivity_W_per_m_K": 5.7, "conductivity_in_100_nm_grains_W_per_m_K": 4.2, "conductivity_by_axis_within_one_100_nm_grain_W_per_m_K": {"a": 4.1, "b": 4.1, "c": 4.3}, "frequency_below_which_heat_is_carried_in_100_nm_grains_cm-1": {"50%": 75, "90%": 154}, "percent_of_heat_by_the_lowest_three_branches_in_100_nm_grains": 63, "lattice_thermal_diffusivity_mm2_per_s": 1.7, "isochoric_heat_capacity_MJ_per_m3_K": 3.29, "heat_carriers": {"median_free_path_nm": 26, "median_speed_km_per_s": 2.7, "median_lifetime_ps": 9.2, "percent_of_heat_capacity_that_carries_half_the_heat": 1.0}, "frequency_below_which_heat_is_carried_cm-1": {"50%": 62, "90%": 131}, "percent_of_heat_by_frequency_cm-1": {"0 to 25": 7, "25 to 50": 29, "50 to 75": 24, "75 to 100": 21, "100 to 125": 8, "125 to 150": 3, "150 to 175": 2, "175 to 200": 1, "200 to 225": 2, "over 225": 4}, "percent_of_heat_by_branch": {"1": 29, "2": 21, "3": 22, "4": 8, "5": 5, "6": 3, "7 to 54": 13}, "modes_that_carry_the_most_heat": [{"branch": 1, "at": "q = (1/9, 0, 1/5)", "equivalent_wavevectors": 12, "frequency_cm-1": 27, "speed_km_per_s": 2.6, "lifetime_ps": 56, "percent_of_heat": 6.5}, {"branch": 3, "at": "q = (1/9, 0, 0)", "equivalent_wavevectors": 6, "frequency_cm-1": 45, "speed_km_per_s": 5.2, "lifetime_ps": 20, "percent_of_heat": 5.5}, {"branch": 1, "at": "q = (1/9, 0, 0)", "equivalent_wavevectors": 6, "frequency_cm-1": 25, "speed_km_per_s": 3.0, "lifetime_ps": 59, "percent_of_heat": 5.3}, {"branch": 3, "at": "q = (1/9, 0, 1/5)", "equivalent_wavevectors": 12, "frequency_cm-1": 60, "speed_km_per_s": 5.2, "lifetime_ps": 9.5, "percent_of_heat": 4.2}, {"branch": 2, "at": "q = (1/9, 0, 1/5)", "equivalent_wavevectors": 12, "frequency_cm-1": 35, "speed_km_per_s": 3.2, "lifetime_ps": 20, "percent_of_heat": 3.3}, {"branch": 2, "at": "q = (1/9, 0, 0)", "equivalent_wavevectors": 6, "frequency_cm-1": 29, "speed_km_per_s": 3.4, "lifetime_ps": 20, "percent_of_heat": 2.4}, {"branch": 3, "at": "q = (0, 0, 1/5)", "equivalent_wavevectors": 2, "frequency_cm-1": 31, "speed_km_per_s": 4.2, "lifetime_ps": 32, "percent_of_heat": 1.8}, {"branch": 1, "at": "q = (1/9, 0, 2/5)", "equivalent_wavevectors": 12, "frequency_cm-1": 41, "speed_km_per_s": 2.6, "lifetime_ps": 17, "percent_of_heat": 1.6}], "heat_capacity_weighted_anharmonic_linewidth_percent_of_frequency": 2.6, "cubic_forces_at_classical_thermal_displacements_percent_of_harmonic": 22, "four_phonon_percent_of_heat_carrying_phonons_scattering": 6, "tunnelling_percent_of_conductivity": 7}, "ground_state": {"method": "r²SCAN+U", "program": "dft", "energy_above_hull_meV_per_atom": 74, "magnetic_order": "antiferromagnetic"}, "notes_on_the_results": {"notes": ["The forces are those of the antiferromagnetic state that was calculated, at 0 K. Its spins or orbitals then have less symmetry than the crystal, so the fit averages the force constants over their domains, and misses the harmonic forces by 1.9%. Heat that the spins carry is left out, and so is their scattering of phonons. That scattering would lower the lattice's part, above all where the spins are disordered.", "In r²SCAN+U the crystal has no gap, or one of under 0.1 eV. Heat that electrons carry, which is most of a good metal's, is left out, and so is their scattering of phonons. In our test, InAs, InSb and black phosphorus, whose calculated gaps are under 0.1 eV, came within 13% of their measured conductivities. Cu, TiC and θ-TaN came within 15% of the lattice's part in published calculations that have that scattering, but W was 4 times as high. Al was about 2 to 3.5 times as high as published even without it. TiN, HfN, TaC and NbC, which were checked for their high values, were 4 to 9 times as high as published lattice parts.", "The conductivity would be 6% higher without four-phonon scattering, and unchanged in the relaxation-time approximation.", "Our own correction for the longest sound waves, which phono3py's mesh samples poorly, gives 12% of the conductivity.", "The grains' walls are taken to scatter every phonon. The conductivity in grains includes 0.41 W/(m K) of tunnelling, which was calculated again with the walls' scattering added to the modes' widths. The values by axis within one grain include tunnelling.", "Tunnelling isn't calculated again for the mean values without four-phonon scattering and with one isotope of each element, but is held at 0.41 W/(m K).", "By the fitted force constants, the lowest optical mode at Γ is 113 cm⁻¹, moving the atoms mostly perpendicular to c, with 93% of its kinetic energy on Bi; and the lowest mode of the waves that double the cell, at A, is 61 cm⁻¹, moving the atoms mostly perpendicular to c, with 40% of its kinetic energy on Bi, 35% on Pt and 16% on O. A mode can be low because its atoms are heavy, so these shares needn't show which atom is held most loosely.", "A separate calculation of its harmonic spectrum, by frozen waves, found no imaginary mode at its own wavevectors.", "The remaining notes are on the crystal's structure and ground state.", "The crystal comes out as a metal with its U, which suits insulators: a U favours moments, and an order of charges or orbitals that would open a gap can be missed."]}, "run_times": {"this_property": ["Drawing of randomly displaced supercells: 3 s on 4 vCPUs (AMD EPYC).", "r²SCAN+U single point, 44 runs (spin-polarised): from 2.1 min (108 atoms, 18 k-points) to 16 min (180 atoms, 32 k-points) on 16 vCPUs, summing to 3.5 h.", "phono3py and FourPhonon, phonon Boltzmann transport with three-phonon scattering and randomly sampled four-phonon processes, after a fit of force constants to given forces (18 atoms, 405 three-phonon q-points): 3.0 min on 16 vCPUs (Intel Xeon).", "Together these used 57 vCPU-hours."]}}